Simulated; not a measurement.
{"formula": "SrCe4S8", "space_group": "C2/m", "property": "band gap", "method": {"name": "HSE06, without phonons or spin–orbit coupling", "program": "dft", "known_error": "We have no test on such magnets, and in our tests on 44 magnetic insulators of 3d metals HSE06 missed the measured gap by 0.7 eV on average."}, "notes": ["Whether the gap is direct is judged in the zone of the magnetic cell, which is twice as large as the crystal's primitive cell and folds its bands.", "The remaining notes are on the crystal's structure and ground state.", "r²SCAN leaves the 4f electron of trivalent Ce at the Fermi level, which can make an insulator a metal. A partly filled 4f shell has several states in r²SCAN, and a calculation can end in one that is up to 0.1 eV per atom above the lowest.", "r²SCAN+rVV10 can give a metal moments that are too large, or that the real one lacks, and can choose the wrong order."], "caution": "The crystal's structure or ground state is in some doubt; see the notes after the results.", "structure": {"cell": {"a": 13.544, "b": 8.284, "c": 9.673, "beta": 132.51}, "sites": [["Sr", "2a", 0, 0, 0], ["Ce", "4h", 0, 0.2549, 0.5], ["Ce", "4i", 0.2832, 0, 0.0017], ["S", "4i", 0.0041, 0, 0.6932], ["S", "4i", 0.4645, 0, 0.6563], ["S", "8j", 0.2298, 0.2239, 0.168]], "relaxed_in": "r²SCAN+rVV10", "starting_structure": "a calculated one from the Alexandria database"}, "values": {"band_gap_eV": 1.11, "gap_type": "direct", "least_direct_gap_eV": 1.11, "sizes_of_the_largest_moments_within_atomic_spheres_μB": {"Ce": 0.97}}, "ground_state": {"method": "r²SCAN+rVV10", "program": "dft", "energy_above_hull_meV_per_atom": 146, "band_gap_eV": 0.0, "magnetic_order": "antiferromagnetic", "kind_of_order_is_decided_in_this_method": false}, "notes_on_the_results": {"notes": ["The structure was relaxed as a metal's, since r²SCAN+rVV10 leaves it no gap.", "The remaining notes are on the crystal's structure and ground state.", "The magnetic order is undecided, since the lowest states are too close to rank with confidence."]}, "run_times": {"this_property": ["HSE06 single point with band energies, 2 runs (26 atoms, 12 k-points, spin-polarised): 56 min (bands at 10 k-points) and 75 min (bands at 7 k-points) on 32 vCPUs (Intel Xeon)."]}}